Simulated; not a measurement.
{"formula": "TaNbSe", "space_group": "P4/nmm", "property": "band gap", "method": {"name": "HSE06, without phonons or spin–orbit coupling", "program": "dft", "known_error": "In our tests HSE06 closed several narrow gaps, of up to 0.3 eV, and an optical one of 0.75 eV. A zero can also be false where the real crystal has a lower symmetry."}, "notes": ["The calculation keeps the crystal's symmetry, so it could miss a gap that needs orbitals or charges to order, or atoms to pair."], "structure": {"origin_choice": 2, "cell": {"a": 3.377, "c": 9.897}, "sites": [["Ta", "2c", 0.25, 0.25, 0.0775], ["Nb", "2c", 0.25, 0.25, 0.7547], ["Se", "2c", 0.25, 0.25, 0.3629]], "relaxed_in": "r²SCAN+rVV10", "starting_structure": "a calculated one from the Open Quantum Materials Database"}, "values": {"band_gap_eV": 0.0, "band_gap_with_spin_orbit_eV": null}, "ground_state": {"method": "r²SCAN+rVV10", "program": "dft", "energy_above_hull_meV_per_atom": 0, "band_gap_eV": 0.0, "band_gap_with_spin_orbit_eV": 0.0, "magnetic_order": "none"}, "notes_on_the_results": {"notes": ["HSE06 with spin–orbit coupling wasn't run, since so plain a metal would have no gap with it either."]}, "run_times": {"this_property": ["HSE06 single point with band energies (6 atoms, 128 k-points, bands at 10 k-points): 66 s on 16 vCPUs (AMD EPYC).", "HSE06 single point (6 atoms, 128 k-points): 23 s on 16 vCPUs (AMD EPYC).", "Together these used 24 vCPU-minutes."]}}